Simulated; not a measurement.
{"formula": "Ba3Ir(CN)3", "space_group": "P6_3/m", "property": "Seebeck coefficient against doping and temperature", "of": {"carriers": "holes"}, "method": {"name": "Boltzmann equation at a constant relaxation time, on HSE06's bands with spin–orbit coupling, as our own script fitted them to its levels and r²SCAN's", "program": "The DFT code and BoltzTraP2 26.3.1", "known_error": "In our tests on 16 doped crystals with gaps under 1 eV in r²SCAN, it missed 66 measured coefficients by 20 μV/K in the median, and nine in ten by under 70. Our checks add no k-points between the lines that a note describes, so a value can occasionally be off by several times what they show, above all where many bands cross near an edge, as in a supercell."}, "notes": ["Each mass is that of one parabolic band with as many holes and the same conductivity or Seebeck coefficient. Those are of the holes alone, and count the undoped crystal's own among them.", "The values without an axis are for grains of all orientations side by side.", "While one sign of carrier conducts, the coefficient depends on how the relaxation time changes with energy, and not on its length. The second set of values has scattering in proportion to the density of states, which in doped crystals missed measurements by more, nearly always falling short, and sometimes had the wrong sign.", "The highest power factor is sought among the dopings of 10¹⁷ to 10²¹ per cm³ that give the coefficient the carriers' own sign, and leave the Fermi level within 0.5 eV of the gap.", "Doping only moves the Fermi level in the static crystal's bands, which is crude at 10²¹ per cm³. Phonon drag and polarons are left out, and whether the crystal can be so doped or so heated isn't calculated."], "caution": "Some of these results are doubtful; see the notes after them.", "structure": {"cell": {"a": 9.267, "c": 5.793}, "sites": [["Ba", "6h", 0.3757, 0.0715, 0.25], ["Ir", "2c", "1/3", "2/3", 0.25], ["C", "6h", 0.1477, 0.6994, 0.25], ["N", "6h", 0.0303, 0.7262, 0.25]], "relaxed_in": "r²SCAN", "starting_structure": "a calculated one from the Materials Project"}, "values": {"net_doping_per_cm3": [1e+18, 1e+19, 1e+20, 1e+21], "seebeck_coefficient_microvolt_per_K": {"300 K": [687, 489, 290, 93], "600 K": [734, 536, 337, 134], "900 K": [612, 556, 359, 156]}, "seebeck_coefficient_with_scattering_by_density_of_states_microvolt_per_K": {"300 K": [675, 477, 283, 98], "600 K": [740, 542, 344, 146], "900 K": [null, 554, 370, 169]}, "seebeck_coefficient_by_axis_microvolt_per_K": {"a": {"300 K": [669, 471, 273, 75], "600 K": [712, 514, 314, 109], "900 K": [380, 530, 336, 132]}, "c": {"300 K": [698, 500, 301, 101], "600 K": [745, 546, 348, 144], "900 K": [730, 567, 368, 164]}}, "conductivity_over_relaxation_time_1e18_per_ohm_m_s": {"300 K": [0.015, 0.15, 1.5, 14], "600 K": [0.014, 0.14, 1.4, 13], "900 K": [0.014, 0.13, 1.3, 12]}, "conductivity_over_relaxation_time_by_axis_1e18_per_ohm_m_s": {"a": {"300 K": [0.0085, 0.085, 0.83, 6.9], "600 K": [0.0067, 0.067, 0.66, 5.6], "900 K": [0.0073, 0.056, 0.55, 4.7]}, "c": {"300 K": [0.028, 0.28, 2.8, 29], "600 K": [0.028, 0.28, 2.8, 28], "900 K": [0.029, 0.27, 2.7, 27]}}, "undoped_seebeck_coefficient_microvolt_per_K": {"600 K": -484, "900 K": -345}, "undoped_seebeck_coefficient_with_scattering_by_density_of_states_microvolt_per_K": {"600 K": -944, "900 K": -634}, "undoped_seebeck_coefficient_by_axis_microvolt_per_K": {"a": {"600 K": -799, "900 K": -580}, "c": {"600 K": 319, "900 K": 234}}, "undoped_conductivity_over_relaxation_time_1e18_per_ohm_m_s": {"600 K": 0.00014, "900 K": 0.0095}, "undoped_conductivity_over_relaxation_time_by_axis_1e18_per_ohm_m_s": {"a": {"600 K": 0.00016, "900 K": 0.01}, "c": {"600 K": 0.00012, "900 K": 0.0082}}, "undoped_carriers_of_each_sign_per_cm3": {"600 K": 2500000000000000.0, "900 K": 1.8e+17}, "fermi_level_below_the_valence_band_top_eV": {"300 K": [-0.14, -0.08, -0.02, 0.07], "600 K": [-0.34, -0.22, -0.09, 0.06], "900 K": [-0.54, -0.36, -0.18, 0.03]}, "conductivity_mass_in_electron_masses": {"300 K": [1.9, 1.9, 1.9, 2.0], "600 K": [2.0, 2.0, 2.0, 2.1], "900 K": [2.2, 2.2, 2.2, 2.4]}, "seebeck_mass_in_electron_masses": {"300 K": [4.5, 4.5, 4.4, 3.3], "600 K": [3.2, 3.2, 3.2, 2.6], "900 K": [2.6, 2.6, 2.5, 2.1]}, "highest_power_factor_over_relaxation_time_1e10_W_per_m_K2_s": {"300 K": 17, "600 K": 26, "900 K": 30}, "doping_at_that_power_factor_per_cm3": {"300 K": 4e+20, "600 K": 6e+20, "900 K": 7e+20}, "seebeck_coefficient_at_that_power_factor_microvolt_per_K": {"300 K": 175, "600 K": 186, "900 K": 190}, "gap_of_these_bands_eV": 1.15}, "ground_state": {"method": "r²SCAN", "program": "dft", "energy_above_hull_meV_per_atom": 0, "magnetic_order": "none"}, "notes_on_the_results": {"notes": ["The bands are r²SCAN's, corrected by a fit to HSE06's own levels at 34 k-points. Near the edges the fit misses a point that is left out of it by about 1 meV, on average.", "The bands have a gap of 1.15 eV, against a gap of 0.70 eV in r²SCAN with spin–orbit coupling.", "Within 0.3 eV of their top, the valence bands have maxima at H (2 valleys, shared by 2 bands). Valleys with a barrier of under 15 meV between them count as one. Where two bands cross, the interpolation can make the crossing look like a valley.", "The sums count the calculated bands' states within 1.2 eV of the band edges, with BoltzTraP2's limit on the Fermi function's argument (fd._FD_XMAX) set to 60. For the second set, our script finds the mean squared velocity at each energy in bins of 0.005 meV, on up to eight randomly shifted k-meshes.", "BoltzTraP2 interpolated the bands from 279 k-points that symmetry leaves distinct, and misses further points near the edges by about 2 meV. The crystal's lattice planes lie up to 8.0 Å apart, so each k-point near a band edge was put on a line of 16 across the zone, at right angles to those planes. As a check, the sums were repeated with lines of half as many, with other random shifts. That changes the given tables of Seebeck coefficients and conductivities by 2% or less, with a coefficient's size taken as at least 86 μV/K and at most 500. Any that it changes by over 5%, or doesn't give, is null, as is an axis's coefficient wherever its conductivity is. So is any mass or power factor that rests on one, or itself changes by over 10%, or whose best doping isn't settled.", "The undoped crystal's own electrons and holes change the coefficient by 10 μV/K or more up to 10¹⁸ per cm³ at 900 K, and the second set's often at heavier doping and lower temperature too. Those values hang on the gap, and on giving electrons and holes the same relaxation time.", "The undoped values hang on the gap, and the coefficient above all on the assumption that electrons and holes have the same relaxation time. At 600 K they hold only for a perfect crystal, since a real one's defects can outnumber so few carriers. At 300 K so few carriers cross the gap that they aren't given.", "The remaining notes are on the crystal's structure and ground state.", "At its size, the gap in r²SCAN is typically 20 to 40% too narrow, by our tests, and can be under half the real one."]}, "run_times": {"this_property": ["r²SCAN+SOC single point with band energies, 7 runs (20 atoms, 80 k-points): from 17 s (bands at 4 k-points) to 2.5 min (bands at 77 k-points) on 16 vCPUs, summing to 7.4 min.", "Gaussian-process model of a hybrid's correction to the bands, 3 runs: 1 to 2 s each on 4 vCPUs (AMD EPYC), summing to 4 s.", "HSE06+SOC single point with band energies, 3 runs (20 atoms, 12 k-points, light settings): from 1.8 min (bands at 9 k-points) to 2.5 min (bands at 12 k-points) on 32 vCPUs (AMD EPYC), summing to 6.1 min.", "BoltzTraP2, band interpolation and Boltzmann transport, 2 runs (20 atoms, 8 bands): 10 s (279 irreducible k-points) and 12 s (91 irreducible k-points) on 4 vCPUs (AMD EPYC).", "BoltzTraP2, band interpolation and search for valleys (20 atoms, 8 bands, 54 irreducible k-points): 3 s on 4 vCPUs (AMD EPYC).", "Together these used 5.3 vCPU-hours."]}}